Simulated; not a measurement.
{"formula": "MgZnSe2", "space_group": "Pmn2_1", "property": "point defect", "of": {"defect": "Al on Zn's site"}, "method": {"name": "HSE06 supercell at one k-point, with the atoms held where r²SCAN+rVV10 left them after a search in PBEsol, and corrected for its size", "program": "VASP 6.6.1, with our DFT code for the band gap and the permittivities, and pydefect 0.10.1 for the correction", "known_error": "Twenty donors' levels were 0.13 eV from measured ones on average, but the eight deeper than 0.1 eV were 0.3 off and the worst 1.2."}, "notes": ["Charges from +1 to −1 were calculated, in a supercell of 48 atoms whose images lie 9.8 Å apart. There, at one mean-value k-point, away from Γ, VASP relaxed twelve defect structures with PBEsol, and then, with r²SCAN+rVV10, the best at each charge that the defect held. A relaxation stops, often at its first step in the second functional, once it is predicted to gain under 4 meV more in the first or 8 meV in the second, and that gain is counted. One that runs out of steps may have up to 50 meV left. The size correction (after Kumagai and Oba) uses a static permittivity of 7.6 to 8.2 by axis.", "Only the nearest neighbours are listed, so longer bonds may be left out.", "The remaining notes are on the crystal's structure and ground state.", "The gap in r²SCAN+rVV10 is typically 20 to 30% too narrow, by our tests."], "caution": "Some of these results are doubtful; see the notes after them.", "structure": {"cell": {"a": 4.079, "b": 7.131, "c": 6.657}, "sites": [["Mg", "2a", 0, 0.0864, 0], ["Zn", "2a", 0, 0.4209, 0.499], ["Se", "2a", 0, 0.0958, 0.6168], ["Se", "2a", 0, 0.4262, 0.129]], "relaxed_in": "r²SCAN+rVV10", "starting_structure": "a calculated one from the Alexandria database"}, "values": {"host_band_gap_eV": 3.01, "stable_charges": [1, 0], "transition_levels": [{"charges": "+1/0", "above_valence_band_eV": 2.97, "below_conduction_band_eV": 0.04, "kind": "shallow donor"}]}, "ground_state": {"method": "r²SCAN+rVV10", "program": "our DFT code", "energy_above_hull_meV_per_atom": 27, "magnetic_order": "none"}, "notes_on_the_results": {"notes": ["VASP then ran HSE06 on three of the defect's structures and on the perfect cell, with the atoms held. Those are the states that were stable in r²SCAN or might become so, and the hybrid hasn't tested any other charge. The valence-band top is the perfect cell's highest level, moved by r²SCAN's step from its k-point to the true top, and the gap of 3.0 eV is HSE06's by our DFT code.", "As the Fermi level rises through the gap, the defect's charge goes from +1 to 0. (+1/0) is shallow: no deeper state of its electron was found, and a hydrogen-like model with a calculated band mass of 0.18 free-electron masses binds it by roughly 0.04 eV. No negative state was found to be stable in the gap (though the crossing (+1/−1) lies only 0.21 eV inside the conduction band).", "Counting from the valence-band top, the study from r²SCAN+rVV10's energies, in the same gap, has (+1/0) shallow, about 0.04 eV from the conduction-band bottom by a hydrogen-like model.", "At a charge of +1, it has 4 Se at 2.41 to 2.44 Å, where Zn had 4 Se at 2.46 Å.", "A shallow level's depth isn't the hybrid's own, since the model takes its mass and permittivity from the study in r²SCAN. HSE06 often makes so wide a gap too narrow, by a few tenths of an eV or, in the widest, by over 2 eV, so levels may lie further from one edge or both than is given, and one just inside the true gap may be missed.", "Another form of this crystal is 3 meV per atom lower, so this one may be unstable to a distortion that this supercell can't hold."]}, "run_times": {"this_property": ["Our DFT code, r²SCAN single point, 2 runs (8 atoms): 9 s (54 k-points) and 15 s (192 k-points) on 4 vCPUs (AMD EPYC).", "Our DFT code, r²SCAN single point with band energies, 3 runs (8 atoms): from 8 s (54 k-points, bands at 4 k-points) to 15 s (108 k-points, bands at 4 k-points) on 4 vCPUs (AMD EPYC), summing to 37 s.", "Our DFT code, HSE06 single point (8 atoms, 54 k-points): 28 s on 16 vCPUs (AMD EPYC).", "Our DFT code, r²SCAN DFPT Γ-point phonons, permittivity and Born charges with their ground state (8 atoms, 90 k-points, further k-points of its own for the field's response): 63 s on 16 vCPUs (AMD EPYC).", "pydefect, finite-size charge corrections, 16 runs: 2 to 3 s each on 4 vCPUs (AMD EPYC), summing to 33 s.", "Its runs, timed or not, include those on the perfect crystal, and the semilocal search for the defect's structures."]}}